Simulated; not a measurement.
{"formula": "AgGaTeS", "space_group": "Cc", "property": "lattice thermal conductivity", "of": {"temperature_K": 300}, "method": {"name": "the phonons' Boltzmann equation with three-phonon, four-phonon and isotope scattering, and wave-like tunnelling between branches, on forces from r²SCAN+rVV10", "program": "The DFT code, phono3py 4.13 and FourPhonon 1.3, with our own scripts for the force constants", "known_error": "In our test of r²SCAN near 300 K on 44 crystals that are bonded in three dimensions, it lay typically 13% above single crystals' measured values and 50% above polycrystals', and one in ten was off by a factor of 2."}, "notes": ["Te and S are ordered here on sites with like surroundings, over which a real sample may mix them at random. The conductivity is the ordered model's. Scattering by disorder is left out, so the disordered alloy's may be several times lower, above all where it mixes unlike masses.", "The conductivity is a mean over directions, for the perfect lattice as it is at 0 K, whether or not that survives to this temperature.", "The force constants were fitted to the forces in 178 randomly displaced supercells, with Born charges found by perturbation theory with r²SCAN.", "The strongest bonds set the cubic forces' share, which says little of a loosely held atom.", "The carriers' medians are weighted by the heat that each mode carries, and that of the free path needn't be the product of the other two. These medians follow whichever modes still carry the heat, so more scattering can raise them.", "Branches are counted from the lowest at each wavevector.", "The phonons' mesh has 1,782 wavevectors, and a listed mode's share of the heat is that of all its equivalent wavevectors together. The modes nearest Γ also stand for the longer waves that the mesh misses, so their shares, and those of the lowest frequencies, depend on the mesh. The four-phonon rates are sampled at random, so the lifetime and share of a mode that is scattered mostly that way can be far off.", "Tunnelling between branches is in the conductivity, and is left out of the shares of the heat and of the medians.", "The grains' walls are taken to scatter every phonon. The values by axis within one grain have the bulk crystal's tunnelling.", "Wavevectors q are in the reciprocal axes of the conventional cell.", "The values leave out spin–orbit coupling.", "The remaining notes are on the crystal's structure and ground state.", "r²SCAN+rVV10 puts Cu's and Ag's filled d levels too high, so such a compound's gap is typically 0.6 to 1.1 eV too narrow, and can close."], "structure": {"cell": {"a": 8.519, "b": 8.545, "c": 6.87, "beta": 125.84}, "sites": [["Ag", "4a", 0, 0.152, 0], ["Ga", "4a", 0.0377, 0.3894, 0.5004], ["Te", "4a", 0.1611, 0.1314, 0.7473], ["S", "4a", 0.1377, 0.3969, 0.253]], "relaxed_in": "r²SCAN+rVV10", "starting_structure": "a calculated one, made by putting other elements into a structure from the Materials Project or the Crystallography Open Database and relaxing it with the learned potential PET-OMat"}, "values": {"conductivity_W_per_m_K": 0.9, "conductivity_by_axis_W_per_m_K": {"a": 0.88, "b": 0.8, "c": 1.1}, "principal_conductivities_W_per_m_K": [0.8, 0.8, 1.1], "isotopically_pure_conductivity_W_per_m_K": 0.9, "conductivity_in_100_nm_grains_W_per_m_K": 0.68, "conductivity_by_axis_within_one_100_nm_grain_W_per_m_K": {"a": 0.64, "b": 0.62, "c": 0.8}, "frequency_below_which_heat_is_carried_in_100_nm_grains_cm-1": {"50%": 36, "90%": 138}, "percent_of_heat_by_the_lowest_three_branches_in_100_nm_grains": 55, "lattice_thermal_diffusivity_mm2_per_s": 0.58, "isochoric_heat_capacity_MJ_per_m3_K": 1.54, "heat_carriers": {"median_free_path_nm": 14, "median_speed_km_per_s": 1.5, "median_lifetime_ps": 9.8, "percent_of_heat_capacity_that_carries_half_the_heat": 0.72}, "frequency_below_which_heat_is_carried_cm-1": {"50%": 25, "90%": 111}, "percent_of_heat_by_frequency_cm-1": {"0 to 20": 40, "20 to 40": 26, "40 to 60": 15, "60 to 80": 4, "80 to 100": 4, "100 to 120": 2, "120 to 140": 2, "140 to 160": 3, "over 160": 4}, "percent_of_heat_by_branch": {"1": 24, "2": 28, "3": 14, "4": 5, "5": 8, "6": 2, "7 to 24": 19}, "modes_that_carry_the_most_heat": [{"branch": 2, "at": "q = (1/9, 0, 0)", "equivalent_wavevectors": 2, "frequency_cm-1": 9, "speed_km_per_s": 1.8, "lifetime_ps": 180, "percent_of_heat": 3.2}, {"branch": 2, "at": "q = (1/9, 0, −1/11)", "equivalent_wavevectors": 2, "frequency_cm-1": 9, "speed_km_per_s": 1.9, "lifetime_ps": 140, "percent_of_heat": 2.6}, {"branch": 2, "at": "q = (1/9, 1/9, −1/11)", "equivalent_wavevectors": 4, "frequency_cm-1": 14, "speed_km_per_s": 2.1, "lifetime_ps": 59, "percent_of_heat": 2.2}, {"branch": 2, "at": "q = (0, 1/9, 0)", "equivalent_wavevectors": 2, "frequency_cm-1": 11, "speed_km_per_s": 2.3, "lifetime_ps": 87, "percent_of_heat": 2.2}, {"branch": 1, "at": "q = (1/9, 0, −1/11)", "equivalent_wavevectors": 2, "frequency_cm-1": 7, "speed_km_per_s": 1.9, "lifetime_ps": 110, "percent_of_heat": 2.0}, {"branch": 3, "at": "q = (0, 0, 1/11)", "equivalent_wavevectors": 2, "frequency_cm-1": 19, "speed_km_per_s": 3.2, "lifetime_ps": 34, "percent_of_heat": 1.9}, {"branch": 3, "at": "q = (1/9, 0, −1/11)", "equivalent_wavevectors": 2, "frequency_cm-1": 21, "speed_km_per_s": 3.9, "lifetime_ps": 22, "percent_of_heat": 1.7}, {"branch": 2, "at": "q = (0, 1/9, 1/11)", "equivalent_wavevectors": 4, "frequency_cm-1": 13, "speed_km_per_s": 2.0, "lifetime_ps": 44, "percent_of_heat": 1.6}], "heat_capacity_weighted_anharmonic_linewidth_percent_of_frequency": 3.6, "cubic_forces_at_classical_thermal_displacements_percent_of_harmonic": 22, "four_phonon_percent_of_heat_carrying_phonons_scattering": 25, "tunnelling_percent_of_conductivity": 10}, "ground_state": {"method": "r²SCAN+rVV10", "program": "dft", "energy_above_hull_meV_per_atom": 27, "magnetic_order": "none"}, "notes_on_the_results": {"notes": ["The direction of the lowest principal value lies along b.", "The conductivity would be 35% higher without four-phonon scattering, and 1% lower in the relaxation-time approximation.", "Our own correction for the longest sound waves, which phono3py's mesh samples poorly, gives 12% of the conductivity.", "Tunnelling isn't calculated again for the mean values without four-phonon scattering, with one isotope of each element and in grains, but is held at 0.09 W/(m K).", "By the fitted force constants, the lowest optical mode at Γ is 30 cm⁻¹, with 64% of its kinetic energy on Ag and 26% on Te; and the lowest mode of the waves that double the cell, at q = (1/2, 1/2, 1/2), is 27 cm⁻¹, with 48% of its kinetic energy on Ag, 39% on Te and 10% on Ga. Under 40 cm⁻¹ the fit can be off by tens of cm⁻¹, and can hide a weak instability.", "A separate calculation of its harmonic spectrum, by frozen waves, found no imaginary mode at its own wavevectors."]}, "run_times": {"this_property": ["Drawing of randomly displaced supercells: 1 s on 4 vCPUs (AMD EPYC).", "r²SCAN+rVV10 single point, 136 runs: from 9 s to 25 s (both of those: 40 atoms, 6 k-points) on 16 vCPUs, summing to 30 min.", "r²SCAN+rVV10 single point, 46 runs (24 atoms): from 17 s (9 k-points) to 35 s (12 k-points) on 4 vCPUs (AMD EPYC), summing to 20 min.", "r²SCAN DFPT permittivity and Born charges with their ground state (8 atoms, 5×5×5 k-mesh, 648-point k-mesh for the density and further k-points of its own for the field's response): 2.4 min on 16 vCPUs (AMD EPYC).", "phono3py and FourPhonon, phonon Boltzmann transport with three-phonon scattering and randomly sampled four-phonon processes, after a fit of force constants to given forces (8 atoms, 1,782 three-phonon q-points): 5.3 min on 16 vCPUs (Intel Xeon).", "Together these used 11 vCPU-hours."]}}